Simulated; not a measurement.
{"formula": "Mg3ZnSe4", "space_group": "P-43m", "property": "effective masses", "method": {"name": "r²SCAN+rVV10 without spin–orbit coupling or phonons, as the bare bands' conductivity masses, averaged over each edge's carriers at 300 K", "program": "The DFT code and BoltzTraP2 26.3.1", "known_error": "In our tests against HSE06 with spin–orbit coupling, r²SCAN's mean masses were 8% off for the electrons of 12 semiconductors and 13% off for the holes of nine, which were mostly too light."}, "notes": ["The distance to the next band is the least at one k-point, among the states within 0.1 eV of the edge.", "Spin–orbit coupling splits a degenerate valence top, and in our tests on nine cubic crystals made the holes' density-of-states mass 1.8 times lighter.", "The remaining notes are on the crystal's structure and ground state.", "The gap in r²SCAN+rVV10 is typically 20 to 30% too narrow, by our tests."], "structure": {"cell": {"a": 5.856}, "sites": [["Mg", "3c", 0, 0.5, 0.5], ["Zn", "1a", 0, 0, 0], ["Se", "4e", 0.2436, 0.2436, 0.2436]], "relaxed_in": "r²SCAN+rVV10", "starting_structure": "a calculated one from the Alexandria database"}, "values": {"electron_mass_mₑ": 0.2, "electron_density_of_states_mass_mₑ": 0.2, "effective_density_of_conduction_states_at_300_K_per_cm3": 2.2e+18, "conduction_bottom_at": "Γ", "distance_to_the_next_conduction_band_eV": 0.81, "hole_mass_mₑ": 1.1, "hole_density_of_states_mass_mₑ": 3.8, "effective_density_of_valence_states_at_300_K_per_cm3": 1.8e+20, "valence_top_at": "Γ", "distance_to_the_next_valence_band_eV": 0.0}, "ground_state": {"method": "r²SCAN+rVV10", "program": "dft", "energy_above_hull_meV_per_atom": 31, "magnetic_order": "none"}, "notes_on_the_results": {"notes": ["Three bands meet at the valence top."]}, "run_times": {"this_property": ["r²SCAN+rVV10 single point with band energies, 3 runs (8 atoms, 54 k-points): from 8 s (bands at 19 k-points) to 21 s (bands at 94 k-points) on 4 vCPUs (AMD EPYC), summing to 39 s.", "r²SCAN+rVV10 single point with band energies, 4 runs (8 atoms, 54 k-points): from 10 s (bands at 181 k-points) to 25 s (bands at 320 k-points) on 16 vCPUs, summing to 70 s.", "BoltzTraP2, band interpolation and Boltzmann transport (8 atoms, 6 bands, 482 irreducible k-points): 12 s on 4 vCPUs (AMD EPYC).", "Together these used 22 vCPU-minutes."]}}